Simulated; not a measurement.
{"formula": "Ca2PdPtSn4", "space_group": "Amm2", "property": "electric field gradients and quadrupole couplings", "method": {"name": "r²SCAN", "program": "our DFT code", "known_error": "These runs use's own PAW data, which differ from the ground state's."}, "notes": ["The gradients are for atoms at rest. Vzz is the tensor's principal value of largest size. A coupling is the size of eQVzz/h, for the isotope's tabulated quadrupole moment Q (Stone, IAEA, INDC(NDS)-0833, 2021). A site's number counts its element's sites in the structure's order.", "Spin–orbit coupling is left out, which can move the gradients at and beside Pt and Sn. In our tests it moved some heavy elements' by next to nothing, and Bi's in Bi₂Se₃ by over half.", "We haven't compared a gradient at Pt with measurement, so the known error doesn't cover it."], "caution": "Some of these results are doubtful; see the notes after them.", "values": {"sites": {"Ca1": {"Vzz_1e21_V_per_m2": 1.62, "asymmetry": 0.88, "isotope": "43Ca", "quadrupole_coupling_size_MHz": 1.6, "highest_NQR_line_MHz": 0.314}, "Ca2": {"Vzz_1e21_V_per_m2": -1.94, "asymmetry": 0.64, "isotope": "43Ca", "quadrupole_coupling_size_MHz": 1.91, "highest_NQR_line_MHz": 0.391}, "Pd": {"Vzz_1e21_V_per_m2": -1.77, "asymmetry": 0.59, "isotope": "105Pd", "quadrupole_coupling_size_MHz": 28.3, "highest_NQR_line_MHz": 8.01}, "Pt": {"Vzz_1e21_V_per_m2": -7.48, "asymmetry": 0.35, "Vzz_axis": "along b"}, "Sn1": {"Vzz_1e21_V_per_m2": 12.9, "asymmetry": 0.72}, "Sn2": {"Vzz_1e21_V_per_m2": 14.2, "asymmetry": 0.32}}}, "structure": {"cell": {"a": 7.504, "b": 4.409, "c": 11.216}, "sites": [["Ca", "2a", 0, 0, 0], ["Ca", "2b", 0.5, 0, 0.1389], ["Pd", "2a", 0, 0, 0.2728], ["Pt", "2b", 0.5, 0, 0.866], ["Sn", "4c", 0.2052, 0, 0.7106], ["Sn", "4c", 0.2944, 0, 0.4258]], "relaxed_in": "r²SCAN", "starting_structure": "a calculated one from the Open Quantum Materials Database"}, "ground_state": {"method": "r²SCAN", "program": "our DFT code", "energy_above_hull_meV_per_atom": 5, "magnetic_order": "none"}, "notes_on_the_results": {"notes": ["By Löwdin's projections in our DFT code, Pt's d orbitals hold 9.08 electrons, and dxy + dx²−y² − (dxz + dyz)/2 − dz² is +0.01, with z along the axis of Vzz. These counts move charge from anions to cations, so they compare only between sites with like neighbours, and to about 0.03 electron. A positive imbalance makes Vzz more positive, but uneven p orbitals, which aren't counted, often outweigh it.", "The gradient at Pd and Pt is what is left of large parts that cancel. In our repeats of gradients over 0.3 × 10²¹ V/m² that passed our other checks, our DFT code's and VASP's sizes differed by over a quarter at 3 of 36 sites of Pd.", "At Ca1, Ca2, Pd, Sn1 and Sn2, a coarser mesh of k-points may change the gradient by up to a quarter, or by 0.04 × 10²¹ V/m² where it is small.", "Where the asymmetry is near 1, Vzz's sign and axis say little."]}, "run_times": {"this_property": ["Our DFT code, r²SCAN single point with electric field gradients (8 atoms, 2,160 k-points): 5.2 min on 4 vCPUs (Intel Xeon).", "Our DFT code, r²SCAN single point with electric field gradients on a coarser k-mesh as a check (8 atoms, 960 k-points): 95 s on 4 vCPUs (Intel Xeon).", "Our DFT code, r²SCAN single point (8 atoms, 540 k-points): 54 s on 4 vCPUs (AMD EPYC).", "Together these used 31 vCPU-minutes."]}}